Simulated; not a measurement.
{"formula": "BaRu2Ge2", "space_group": "Fddd", "property": "surface energy and work function", "of": {"face": "(0 1 0)", "termination": "Ge, with BaRu2 at 0.78 Å beneath it as cut"}, "method": {"name": "r²SCAN on a slab", "program": "dft", "known_error": "In our r²SCAN tests, work functions were 0.2 eV too low on average and up to 0.7 (37 faces of 16 crystals), and five elements' mean surface energies within 21% of measurement; compounds' are untested."}, "notes": ["The surface stress is rough: in our test on one face of a metal, it went from 0.8 to 1.9 N/m with the mesh and the thickness.", "The cut breaks 14.7 Ba–Ge (3.42 to 3.74 Å), 9.8 Ba–Ru (3.48 Å), 9.8 Ru–Ge (2.43 Å) and 4.9 Ru–Ru (3.10 Å) bonds per nm², for the two new faces together.", "The slab is bare and stoichiometric. A learned potential (PET-OMat) chose its cut and starting positions, from which r²SCAN relaxed it. A reconstruction may have been missed, and no other thickness was tried."], "values": {"surface_energy_J_per_m2": 1.57, "work_function_eV": 3.83, "tensile_surface_stress_averaged_over_directions_N_per_m": 1.5, "outer_atoms_move_out_from_slab_middle_A": {"Ge": -0.19}}, "structure": {"origin_choice": 2, "cell": {"a": 6.479, "b": 10.573, "c": 12.61}, "sites": [["Ba", "8a", 0.125, 0.125, 0.125], ["Ru", "16g", 0.125, 0.125, 0.5012], ["Ge", "16f", 0.125, 0.4487, 0.125]], "relaxed_in": "r²SCAN", "starting_structure": "a calculated one from the Materials Project", "slab": {"atoms": 30, "thickness_A": 15.9, "surface_cell": {"a": 6.48, "b": 7.09, "gamma": 117.2}}}, "ground_state": {"method": "r²SCAN", "program": "dft", "energy_above_hull_meV_per_atom": 0, "magnetic_order": "none"}, "run_times": {"this_property": ["The learned potential PET-OMat, first guess at the structure, which DFT may not use (10 atoms): 7 s on 4 vCPUs (AMD EPYC).", "The learned potential PET-OMat, screening and relaxations of candidate slabs, 3 runs (at most 112 atoms): from 55 s (1 face) to 2.3 min (13 faces) on 16 vCPUs, summing to 4.2 min.", "r²SCAN relaxation in a fixed cell, 4 runs (cell with vacuum): from 45 s (30 atoms, 36 k-points, 5 steps) to 64 s (40 atoms, 24 k-points, 7 steps) on 16 vCPUs (AMD EPYC), summing to 3.5 min.", "r²SCAN single point, 8 runs: from 22 s (10 atoms, 891 k-points) to 69 s (20 atoms, 495 k-points) on 16 vCPUs (AMD EPYC), summing to 6.8 min.", "Together these used 3.9 vCPU-hours.", "These runs were for 4 cuts of its faces together."]}}